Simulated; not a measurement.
{"formula": "Sr2Pt3Zn4In", "space_group": "P-4m2", "property": "relaxed structure and formation energy", "method": {"name": "r²SCAN", "program": "our DFT code", "known_error": "On alloys and other crystals with few anions or none in our tests, it missed measured formation enthalpies by 0.05 eV per atom and volumes by 1.5% on average. Its competing phases and elements may have used any of our builds. Put on one zero, their energies agreed within 0.13 meV per atom in nine of ten, but about one magnetic run in fifty ended in another state."}, "notes": ["A learned potential took the relaxation's first steps, and DFT finished it. No distortion of lower symmetry was looked for, except any that an order of spins or orbitals brings, so the crystal may be unstable against one.", "The values with spin–orbit coupling rest on a further run, with no atom moved. All the others leave it out. In our tests on six compounds, our DFT code and VASP differed by 0.01 eV per atom on average in the coupling's effect on the formation energy.", "The hull is built from a list of measured and predicted phases of these elements, in the same method. Most of those were relaxed by a learned potential and then loosely by DFT, which in a few left the potential's cell as it was.", "In our tests the cohesive energies of 22 transition metals missed by 0.4 eV per atom on average, and a compound carries its elements' errors in proportion.", "The states at the Fermi level are averaged over about 0.1 eV.", "A label such as Pt1 counts that element's sites, in the structure's order.", "The formation energy is relative to fcc Sr (ferromagnetic in r²SCAN, unlike the real metal; the moments lower that metal by about 8 meV per Sr atom), fcc Pt, hcp Zn and tetragonal In.", "Our list of phases has no other structure of this formula, so none was compared."], "structure": {"cell": {"a": 4.235, "c": 11.303}, "sites": [["Sr", "2g", 0, 0.5, 0.2619], ["Pt", "1a", 0, 0, 0], ["Pt", "2g", 0, 0.5, 0.6292], ["Zn", "1c", 0.5, 0.5, 0.5], ["Zn", "1d", 0, 0, 0.5], ["Zn", "2g", 0, 0.5, 0.8539], ["In", "1b", 0.5, 0.5, 0]], "relaxed_in": "r²SCAN", "before_relaxation": {"source": "a calculated one from the Alexandria database", "space_group": "P-4m2", "cell": {"a": 4.283, "c": 11.401}, "sites": [["Sr", "2g", 0, 0.5, 0.2625], ["Pt", "1a", 0, 0, 0], ["Pt", "2g", 0, 0.5, 0.6299], ["Zn", "1c", 0.5, 0.5, 0.5], ["Zn", "1d", 0, 0, 0.5], ["Zn", "2g", 0, 0.5, 0.8536], ["In", "1b", 0.5, 0.5, 0]]}}, "values": {"formation_energy_eV_per_atom": -0.658, "energy_above_hull_meV_per_atom": 50, "cohesive_energy_eV_per_atom": 3.55, "band_gap_eV": 0.0, "states_at_fermi_level_per_eV_per_atom": 0.39, "unenhanced_sommerfeld_coefficient_mJ_per_K2_per_mol_of_atoms": 0.91, "density_g_per_cm3": 9.31, "volume_Å3_per_atom": 20.28, "magnetic_order": "none", "formation_energy_with_spin_orbit_eV_per_atom": -0.632, "band_gap_with_spin_orbit_eV": 0.0, "states_at_fermi_level_with_spin_orbit_per_eV_per_atom": 0.39, "dimensions_of_bonding": 3, "is_polar": false, "nearest_neighbours_Å": {"Pt–Zn": 2.54, "Zn–In": 2.69, "Sr–Pt": 3.24}, "neighbours": {"Sr": "6 Pt (4 at 3.24 and 2 at 3.64 Å), 8 Zn (4 at 3.27 and 4 at 3.42 Å) and 2 In at 3.64 Å", "Pt1": "4 Zn at 2.69 Å, 4 In at 2.99 Å and 4 Sr at 3.64 Å [distorted cuboctahedron]", "Pt2": "5 Zn (1 at 2.54 and 4 at 2.57 Å) and 4 Sr at 3.24 Å", "Zn1 and Zn2": "4 Pt at 2.57 Å, 4 Zn at 2.99 Å and 4 Sr at 3.42 Å [distorted cuboctahedron]", "Zn3": "3 Pt (1 at 2.54 and 2 at 2.69 Å), 2 In at 2.69 Å and 4 Sr at 3.27 Å", "In": "4 Zn at 2.69 Å, 4 Pt at 2.99 Å and 4 Sr at 3.64 Å [distorted cuboctahedron]"}, "lowest_mixture_of_other_formulas": [{"formula": "SrPt2Zn4", "space_group": "P4_2/mnm", "share_of_atoms": 0.7, "formation_energy_eV_per_atom": -0.633, "structure_is_by_analogy": true}, {"formula": "SrPtIn", "space_group": "Pnma", "share_of_atoms": 0.3, "formation_energy_eV_per_atom": -0.882, "structure_is_from": "the Materials Project"}], "energy_above_that_mixture_meV_per_atom": 50}, "notes_on_the_results": {"notes": ["No lower state came from starting with parallel spins."]}, "run_times": {"relaxation_and_ground_state": ["The learned potential PET-MAD, first guess at the structure, which DFT may not use (10 atoms): 9 s on 4 vCPUs (Intel Xeon).", "Our DFT code, r²SCAN single point, 5 runs (10 atoms): from 10 s (144 k-points, light settings) to 22 s (432 k-points) on 4 vCPUs (AMD EPYC), summing to 78 s.", "Our DFT code, r²SCAN relaxation (10 atoms, 196 k-points, 6 steps): 11 s on 16 vCPUs (AMD EPYC).", "Our DFT code, r²SCAN single point with band energies (10 atoms, 256 k-points, bands at 121 k-points): 18 s on 16 vCPUs (AMD EPYC).", "Our DFT code, r²SCAN single point with density of states (10 atoms, 147 k-points, 1,176-point k-mesh for the density of states): 16 s on 16 vCPUs (AMD EPYC).", "Our DFT code, r²SCAN+SOC single point with density of states (10 atoms, 147 k-points, 1,176-point k-mesh for the density of states): 41 s on 16 vCPUs (AMD EPYC).", "Together these used 29 vCPU-minutes."]}}